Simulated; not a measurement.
{"formula": "ZnAs2", "space_group": "P4_32_12", "property": "point defect", "of": {"defect": "Zn vacancy"}, "method": {"name": "HSE06 supercell at one k-point, with the atoms held where r²SCAN left them after a search in PBEsol, and corrected for its size", "program": "VASP 6.6.1, with our DFT code for the band gap and the permittivities, and pydefect 0.10.1 for the correction"}, "notes": ["Charges from +4 to −2 were calculated, in a supercell of 96 atoms whose images lie 10.8 Å apart. There, at one mean-value k-point, away from Γ, VASP relaxed 23 defect structures with PBEsol, and then, with r²SCAN, the best at each charge that the defect held. A relaxation stops, often at its first step in the second functional, once it is predicted to gain under 4 meV more in the first or 8 meV in the second, and that gain is counted. One that runs out of steps may have up to 50 meV left. The size correction (after Kumagai and Oba) uses a static permittivity of 11.2 to 12.0 by axis.", "Each charge's spin was chosen at a k-point that splits degenerate levels, and in PBEsol unless another came close there, so a higher one may be the true one.", "The remaining notes are on the crystal's structure and ground state.", "The gap in r²SCAN is typically 20 to 30% too narrow, by our tests."], "caution": "Some of these results are doubtful; see the notes after them.", "values": {"host_band_gap_eV": 1.73, "stable_charges": [0, -1, -2], "further_charges_may_be_stable": true, "transition_levels": [{"charges": "0/-1", "above_valence_band_eV": null, "below_conduction_band_eV": null}, {"charges": "-1/-2", "above_valence_band_eV": 0.68, "below_conduction_band_eV": 1.05}]}, "structure": {"cell": {"a": 5.378, "c": 19.338}, "sites": [["Zn", "8b", 0.14, 0.3498, 0.1983], ["As", "8b", 0.004, 0.9796, 0.8736], ["As", "8b", 0.1728, 0.6886, 0.4455]], "relaxed_in": "r²SCAN", "starting_structure": "a guess, made by putting other elements into another crystal's structure, and relaxing or resizing it with learned potentials"}, "ground_state": {"method": "r²SCAN", "program": "our DFT code", "energy_above_hull_meV_per_atom": 0, "magnetic_order": "none"}, "notes_on_the_results": {"notes": ["VASP then ran HSE06 on five of the defect's structures and on the perfect cell, with the atoms held. Those are the states that were stable in r²SCAN or might become so, and the hybrid hasn't tested any other charge. The valence-band top is the perfect cell's highest level, moved by r²SCAN's step from its k-point to the true top, and the gap of 1.7 eV is HSE06's by our DFT code.", "A carrier is widely spread in the hybrid. In so small a cell its exchange with itself and the size correction then make its level too deep, so that isn't settled. In our tests such acceptors came out 0.15 to 0.35 eV deeper than measured.", "A charge of +1 isn't counted, since its last carriers are probably the band's own, which only so small a cell holds near the defect.", "As the Fermi level rises through the gap, the defect's charge seems to go from +1 to 0, then −1, then −2. (+1/0) isn't settled, and came out 0.16 eV above the valence-band top and 1.57 eV below the conduction-band bottom. (0/−1) isn't settled, and came out 0.43 eV above the valence-band top and 1.30 eV below the conduction-band bottom. (−1/−2) lies 0.68 eV above the valence-band top and 1.05 eV below the conduction-band bottom.", "Counting from the valence-band top, the study from r²SCAN's energies, in the same gap, has (0/−1) at 0.22 eV; (−1/−2) at 0.49 eV.", "At a charge of 0, with two unpaired electrons and 55% of the atoms' spin on three As, its 4 nearest As (at first 2.45 to 2.48 Å away) move about 0.1 Å inwards. At a charge of −1, with one unpaired electron and 59% of the atoms' spin on two As, its 4 nearest As (at first 2.45 to 2.48 Å away) move about 0.1 Å inwards. At a charge of +1, with three unpaired electrons and 52% of the atoms' spin on four As, its 4 nearest As (at first 2.45 to 2.48 Å away) move about 0.05 Å inwards. At a charge of −2, its 4 nearest As (at first 2.45 to 2.48 Å away) move about 0.2 Å inwards.", "At a charge of +1 and 0 a carrier has a wide orbital, which in so small a cell gains up to 0.06 eV too much by exchange with itself, so it may be bound that much less.", "The study in r²SCAN has these doubts, which the hybrid hasn't tested. Two or more of the vacancy's holes can bond the anions around it in many ways, and the search began from few of those. In our tests on cations' vacancies a wider one lowered some states by over 1 eV, and changed the stable charges of 25 of 38, mostly by adding a positive one low in the gap. So at the charges that hold that many holes the energy may be too high, and a stable charge or a level may be missing or wrong.", "In r²SCAN another spin lay about as low at a charge of 0. The hybrid wasn't run with that spin, so such a charge may be more stable than it seems here.", "Another form of this crystal is 4 meV per atom lower, so this one may be unstable to a distortion that this supercell can't hold."], "on_the_method": {"known_error": "This sort of defect wasn't checked systematically, but donors' levels deeper than 0.1 eV were 0.3 eV from measured ones on average, and anion vacancies' 0.5 eV."}}, "run_times": {"this_property": ["Our DFT code, r²SCAN single point (24 atoms, 18 k-points): 18 s on 4 vCPUs (AMD EPYC).", "Our DFT code, HSE06 single point with band energies (24 atoms, 36 k-points, bands at 2 k-points): 3.9 min on 32 vCPUs (AMD EPYC).", "Our DFT code, r²SCAN single point with band energies (24 atoms, 36 k-points, bands at 4 k-points): 36 s on 4 vCPUs (AMD EPYC).", "Our DFT code, r²SCAN DFPT Γ-point phonons, permittivity and Born charges with their ground state (24 atoms, 50 k-points, 144-point k-mesh for the density and further k-points of its own for the field's response): 5.0 min on 16 vCPUs (AMD EPYC).", "pydefect, finite-size charge corrections, 31 runs: 2 to 5 s each on 4 vCPUs, summing to 76 s.", "Its runs, timed or not, include those on the perfect crystal, and the semilocal search for the defect's structures."]}}